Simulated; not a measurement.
{"formula": "Ba3CaTe4", "space_group": "P2/c", "property": "relaxed structure and formation energy", "method": {"name": "r²SCAN+rVV10", "program": "dft"}, "notes": ["A learned potential took the relaxation's first steps, and DFT finished it. No distortion of lower symmetry was looked for, except any that an order of spins or orbitals brings, so the crystal may be unstable against one.", "The values with spin–orbit coupling rest on a further run, with no atom moved. All the others leave it out.", "The hull is built from a list of measured and predicted phases of these elements, in the same method. Most of those were relaxed by a learned potential and then loosely by DFT, which in a few left the potential's cell as it was.", "A label such as Ba1 counts that element's sites, in the structure's order.", "The formation energy is relative to bcc Ba, fcc Ca and trigonal Te.", "Our list of phases has no other structure of this formula, so none was compared.", "The gap in r²SCAN+rVV10 is typically 20 to 30% too narrow, by our tests.", "With spin–orbit coupling a gap in r²SCAN+rVV10 is usually too narrow, so it needn't be nearer the real one than the gap without."], "structure": {"cell": {"a": 8.405, "b": 9.714, "c": 8.397, "beta": 109.51}, "sites": [["Ba", "2e", 0, 0.1229, 0.25], ["Ba", "2e", 0, 0.6278, 0.25], ["Ba", "2f", 0.5, 0.3727, 0.25], ["Ca", "2f", 0.5, 0.8784, 0.25], ["Te", "4g", 0.2574, 0.3654, 0.51], ["Te", "4g", 0.2686, 0.1156, 0.9981]], "relaxed_in": "r²SCAN+rVV10", "before_relaxation": {"source": "a calculated one from the Alexandria database", "space_group": "P2/c", "cell": {"a": 8.486, "b": 9.81, "c": 8.481, "beta": 109.51}, "sites": [["Ba", "2e", 0, 0.1232, 0.25], ["Ba", "2e", 0, 0.6283, 0.25], ["Ba", "2f", 0.5, 0.3723, 0.25], ["Ca", "2f", 0.5, 0.8784, 0.25], ["Te", "4g", 0.2575, 0.3655, 0.5103], ["Te", "4g", 0.2691, 0.115, 0.9979]]}}, "values": {"formation_energy_eV_per_atom": -2.036, "energy_above_hull_meV_per_atom": 31, "cohesive_energy_eV_per_atom": 4.4, "band_gap_eV": 1.87, "gap_is_direct": true, "least_direct_gap_eV": 1.87, "density_g_per_cm3": 4.95, "volume_Å3_per_atom": 40.39, "magnetic_order": "none", "formation_energy_with_spin_orbit_eV_per_atom": -2.029, "band_gap_with_spin_orbit_eV": 1.6, "least_direct_gap_with_spin_orbit_eV": 1.6, "dimensions_of_bonding": 3, "is_polar": false, "nearest_neighbours_Å": {"Ca–Te": 3.29, "Ba–Te": 3.41}, "neighbours": {"Ba1": "6 Te (2 at 3.42, 2 at 3.44 and 2 at 3.57 Å) [BaTe₆ octahedron, angles 86 to 95°]", "Ba2": "6 Te (2 at 3.41, 2 at 3.54 and 2 at 3.58 Å) [BaTe₆ octahedron, angles 86 to 93°]", "Ba3": "6 Te (2 at 3.43, 2 at 3.45 and 2 at 3.46 Å) [BaTe₆ octahedron, angles 85 to 94°]", "Ca": "6 Te (4 at 3.29 and 2 at 3.33 Å) [CaTe₆ octahedron, angles 86 to 93°]", "Te1": "1 Ca at 3.33 Å and 5 Ba at 3.41 to 3.58 Å", "Te2": "2 Ca at 3.29 Å and 4 Ba at 3.42 to 3.57 Å"}, "lowest_mixture_of_other_formulas": [{"formula": "BaTe", "space_group": "Fm-3m", "share_of_atoms": 0.75, "formation_energy_eV_per_atom": -2.114, "structure_is_from": "the Materials Project"}, {"formula": "CaTe", "space_group": "Fm-3m", "share_of_atoms": 0.25, "formation_energy_eV_per_atom": -1.927, "structure_is_from": "the Materials Project"}], "energy_above_that_mixture_meV_per_atom": 31}, "notes_on_the_results": {"notes": ["Through its 6 Te, Ba1 shares edges with 8 Ba and 4 Ca, and corners with 4 Ba (Ba–Te–Ba 174 to 176°) and 2 Ca. Through its 6 Te, Ba2 shares edges with 10 Ba and 2 Ca, and corners with 2 Ba (Ba–Te–Ba 176°) and 4 Ca. Through its 6 Te, Ba3 shares edges with 8 Ba and 4 Ca, and corners with 6 Ba (Ba–Te–Ba 174 to 176°). Through its 6 Te, Ca shares edges with 10 Ba and 2 Ca, and corners with 6 Ba.", "The relaxed crystal is itself among the listed phases, one from Alexandria.", "No moments survive from a start with parallel spins.", "The band gap is direct, at Γ."], "on_the_method": {"known_error": "On compounds with a large volume per atom in our tests, it missed measured formation enthalpies by 0.06 eV per atom and volumes by 1.7% on average. Its competing phases and elements may have used any of our builds. Put on one zero, their energies agreed within 0.13 meV per atom in nine of ten, but about one magnetic run in fifty ended in another state."}}, "run_times": {"relaxation_and_ground_state": ["The learned potential PET-MAD, first guess at the structure, which DFT may not use (16 atoms): 15 s on 4 vCPUs (AMD EPYC).", "r²SCAN+rVV10 single point (16 atoms, 16 k-points, spin-polarised): 11 s on 16 vCPUs (AMD EPYC).", "r²SCAN+rVV10 single point (16 atoms, 8 k-points): 10 s on 4 vCPUs (AMD EPYC).", "r²SCAN+rVV10 relaxation, 2 runs (16 atoms): 13 s (16 k-points, 5 steps) and 15 s (60 k-points, 2 steps) on 16 vCPUs (AMD EPYC).", "r²SCAN+rVV10 single point with band energies, 2 runs (16 atoms, 16 k-points): 11 s (bands at 25 k-points) and 18 s (bands at 68 k-points) on 16 vCPUs (AMD EPYC).", "r²SCAN+rVV10+SOC single point with band energies, 2 runs (16 atoms, 8 k-points): 22 s (bands at 13 k-points) and 29 s (with a search for the band edges over many further k-points) on 16 vCPUs (AMD EPYC).", "Together these used 33 vCPU-minutes."]}}